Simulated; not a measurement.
{"formula": "Ba4SiSb4", "space_group": "P4_2/nmc", "property": "spin–orbit splittings at the band edges", "method": {"name": "r²SCAN with spin–orbit coupling", "program": "dft", "known_error": "In our tests on 11 semiconductors with no atom heavier than tellurium, r²SCAN's split-off energies were typically 5% under the measured ones (in Carrier and Wei, arXiv:cond-mat/0403409), while its gaps are usually too narrow, and its spin splittings have had only one test against measurement (Sakano et al., arXiv:1205.3005)."}, "notes": ["The bands, and so the gap, were made self-consistent with spin–orbit coupling, with no atom moved.", "The crystal has an inversion, which with time reversal keeps every level twofold, so no band's spins are split.", "Coordinates of k are in the reciprocal axes of the conventional cell.", "The remaining notes are on the crystal's structure and ground state.", "The ground state's two gaps alone don't show whether spin–orbit coupling has inverted the bands.", "With spin–orbit coupling a gap in r²SCAN+rVV10 is usually too narrow, unless the bands are inverted, so it needn't be nearer the real one than the gap without."], "caution": "Some of these results are doubtful; see the notes after them.", "structure": {"origin_choice": 2, "cell": {"a": 9.898, "c": 7.165}, "sites": [["Ba", "8g", 0.25, 0.015, 0.5585], ["Si", "2a", 0.75, 0.25, 0.75], ["Sb", "8g", 0.25, 0.5254, 0.051]], "relaxed_in": "r²SCAN+rVV10", "starting_structure": "a calculated one from the Alexandria database"}, "values": {"r²SCAN_gap_without_the_coupling_eV": 0.27, "r²SCAN_gap_with_the_coupling_eV": 0.15, "valence_top_at": "Γ", "conduction_bottom_at": "near k = (0, 0, 0.21)", "valence_spin_splitting_meV": 0, "valence_spin_splitting_coefficient_α_eV_Å": 0, "conduction_spin_splitting_meV": 0, "conduction_spin_splitting_coefficient_α_eV_Å": 0}, "ground_state": {"method": "r²SCAN+rVV10", "program": "dft", "energy_above_hull_meV_per_atom": 33, "magnetic_order": "none"}, "notes_on_the_results": {"notes": ["In so narrow a gap the coupling may have inverted the bands, which this calculation doesn't check.", "Without the coupling, neither edge is a threefold level that lies clear of the other bands, so no split-off energy is given.", "The remaining notes are on the crystal's structure and ground state.", "In r²SCAN+rVV10, a gap as narrow as this crystal's is often half the real one, or less."]}, "run_times": {"this_property": ["r²SCAN single point, 2 runs (18 atoms): 17 s (16 k-points) and 28 s (54 k-points) on 4 vCPUs (Intel Xeon).", "r²SCAN single point with band energies, 2 runs (18 atoms, 54 k-points): 10 s (bands at 10 k-points) and 22 s (bands at 38 k-points) on 16 vCPUs (Intel Xeon).", "r²SCAN+SOC single point with band energies (18 atoms, 24 k-points, with a search for the band edges over many further k-points): 40 s on 16 vCPUs (Intel Xeon).", "Together these used 22 vCPU-minutes."]}}